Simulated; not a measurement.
{"formula": "VF2", "space_group": "P4_2/mnm", "property": "electronic permittivity and Born charges", "method": {"name": "HSE06 perturbation theory, with the ions held, on the structure from r²SCAN+U (U = 1 eV on V), in its magnetic order and averaged over that order's domains", "program": "dft", "known_error": "In our tests of HSE06 on 15 magnetic insulators, beside four in which it gave no value or didn't finish, the electronic permittivity was typically 6% from the measured one, and no crystal's mean error was much over 10%, except in two compounds of Eu, whose values were 20 and 51% too high."}, "notes": ["The indices and the reflectance, at normal incidence, hold well below the gap and above the vibrations, and the polarisability is by Clausius and Mossotti's relation. A single permittivity is a mean over directions, and the single index and the reflectance follow from the mean electronic permittivity. The principal indices are listed lowest first, and the birefringence is their spread.", "Tensors have x along a and y in the plane of a and b, and a Born tensor is that of the atom at its site's listed position, with a row for each direction of the field.", "The structure's stability wasn't tested in HSE06.", "The remaining notes are on the crystal's structure and ground state.", "In our tests on five chlorides and bromides, the gap in r²SCAN with a U was up to 1.5 eV too narrow. We have tested no fluoride, whose gap may be several eV too narrow.", "r²SCAN+U can choose the wrong magnetic order, or give one to a crystal that really has none."], "values": {"electronic_permittivity": 2.42, "refractive_index": 1.55, "principal_refractive_indices": [1.547, 1.547, 1.57], "birefringence": 0.023, "reflectance_below_the_gap": 0.047, "electronic_polarisability_Å3_per_formula_unit": 2.87, "electronic_permittivity_tensor": [[2.39, 0, 0], [0, 2.39, 0], [0, 0, 2.46]], "born_charges_e": [{"site": "V", "mean": 2.14, "tensor": [[2.05, 0.21, 0], [0.21, 2.05, 0], [0, 0, 2.31]]}, {"site": "F", "mean": -1.07, "tensor": [[-1.02, -0.49, 0], [-0.49, -1.02, 0], [0, 0, -1.15]]}]}, "structure": {"cell": {"a": 4.825, "c": 3.224}, "sites": [["V", "2a", 0, 0, 0], ["F", "4f", 0.3043, 0.3043, 0]], "relaxed_in": "r²SCAN+U (U = 1 eV on V)", "starting_structure": "a measured one from the Crystallography Open Database"}, "ground_state": {"method": "r²SCAN+U", "program": "dft", "energy_above_hull_meV_per_atom": 0, "magnetic_order": "antiferromagnetic"}, "run_times": {"this_property": ["HSE06 single point (12 atoms, 36 k-points, spin-polarised): 20 s on 16 vCPUs (AMD EPYC).", "HSE06 DFPT permittivity and Born charges with their ground state (12 atoms, 36 k-points, spin-polarised): 8.9 min on 16 vCPUs (AMD EPYC).", "Together these used 2.5 vCPU-hours."]}}